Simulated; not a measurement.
{"series": "Core levels after adsorption of MeOH on Ru(0001)", "what_changes": "how the surface is ended", "about": "These values are gathered from the members' own records, and the series may have further members that aren't given here. A pair of members is compared in the methods that have both. The methods disagree on it if two put it in opposite orders, each by more than any stated margin, and it's otherwise too close to tell if one is within that margin. Signs are counted likewise. A percentage is null where the mean size is within the margin. Agreement between methods doesn't show that they're right.", "quantities": [{"quantity": "O 1s binding energy from the Fermi level, in eV", "methods_and_checks": ["Plane-wave PAW DFT in VASP 6.6.1, as the difference of total energies with and without a core hole, corrected on a surface for the hole's periodic images. Each functional takes the same structure, which r²SCAN+rVV10 in our DFT code relaxed, mostly from a learned potential's proposal. Each element's binding energies are tied to one measured line, so the functionals' agreement on their size shows little, and it's their changes between members that test them. The runs have a frozen core, and on our test molecules r²SCAN's 2p shifts of Al, Si, P and S were on average 6 to 7% larger than all-electron PySCF's, by up to 0.6 eV, and some metals' were off by as large a share or more. A small shift whose initial- and final-state parts nearly cancel can be off by a larger one. A member with unlike atoms of an element gives the sort that its note names. Unless the quantity names an element, that atom can be of another element from one member to the next, as the one that binds comes first. Outside metals each face has its own zero, its vacuum level, so a change of binding energy between faces includes that of their potentials, and spectra wouldn't show it as it stands. Members can differ in their site and coverage, and their own records have the known errors."], "members": [{"member": "bare Ru(0001)", "note": "1s of O in MeOH, bonded to H and C, and to Ru of the surface", "r²SCAN": 533.1, "RPBE": 533.06, "PBEsol": 533.05}, {"member": "Ru(0001), with a quarter layer of O in hcp hollows (2×2)", "note": "1s of O in MeOH, bonded to H and C, and to Ru of the surface", "r²SCAN": 533.25, "RPBE": 533.23, "PBEsol": 533.22}], "agreement": {"margin": 0.1, "all methods": {"on_each_member's_sign": {"agree": 2, "disagree": 0}, "on_each_pair's_order": {"agree": 1, "disagree": 0}}, "RPBE against r²SCAN": {"on_each_member's_sign": {"agree": 2, "disagree": 0}, "on_each_pair's_order": {"agree": 1, "disagree": 0}, "mean_difference": -0.03, "mean_absolute_difference_as_percent_of_the_mean_size": 0.0, "mean_absolute_difference_in_changes_between_members_as_percent_of_their_mean_size": 13.3}, "PBEsol against r²SCAN": {"on_each_member's_sign": {"agree": 2, "disagree": 0}, "on_each_pair's_order": {"agree": 1, "disagree": 0}, "mean_difference": -0.04, "mean_absolute_difference_as_percent_of_the_mean_size": 0.0, "mean_absolute_difference_in_changes_between_members_as_percent_of_their_mean_size": 13.3}}}, {"quantity": "shift from free MeOH's O bonded to H and C, in eV", "methods_and_checks": ["Plane-wave PAW DFT in VASP 6.6.1, as the difference of total energies with and without a core hole, corrected on a surface for the hole's periodic images. Each functional takes the same structure, which r²SCAN+rVV10 in our DFT code relaxed, mostly from a learned potential's proposal. Each element's binding energies are tied to one measured line, so the functionals' agreement on their size shows little, and it's their changes between members that test them. The runs have a frozen core, and on our test molecules r²SCAN's 2p shifts of Al, Si, P and S were on average 6 to 7% larger than all-electron PySCF's, by up to 0.6 eV, and some metals' were off by as large a share or more. A small shift whose initial- and final-state parts nearly cancel can be off by a larger one. A member with unlike atoms of an element gives the sort that its note names. Unless the quantity names an element, that atom can be of another element from one member to the next, as the one that binds comes first. Outside metals each face has its own zero, its vacuum level, so a change of binding energy between faces includes that of their potentials, and spectra wouldn't show it as it stands. Members can differ in their site and coverage, and their own records have the known errors."], "members": [{"member": "bare Ru(0001)", "note": "1s of O in MeOH, bonded to H and C, and to Ru of the surface; counted from free MeOH's O bonded to H and C", "r²SCAN": -0.95, "RPBE": -1.16, "PBEsol": -0.95}, {"member": "Ru(0001), with a quarter layer of O in hcp hollows (2×2)", "note": "1s of O in MeOH, bonded to H and C, and to Ru of the surface; counted from free MeOH's O bonded to H and C", "r²SCAN": -0.64, "RPBE": -0.83, "PBEsol": -0.65}], "agreement": {"margin": 0.1, "all methods": {"on_each_member's_sign": {"agree": 2, "disagree": 0}, "on_each_pair's_order": {"agree": 1, "disagree": 0}}, "RPBE against r²SCAN": {"on_each_member's_sign": {"agree": 2, "disagree": 0}, "on_each_pair's_order": {"agree": 1, "disagree": 0}, "mean_difference": -0.2, "mean_absolute_difference_as_percent_of_the_mean_size": 25.2, "mean_absolute_difference_in_changes_between_members_as_percent_of_their_mean_size": 6.5}, "PBEsol against r²SCAN": {"on_each_member's_sign": {"agree": 2, "disagree": 0}, "on_each_pair's_order": {"agree": 1, "disagree": 0}, "mean_difference": -0.005, "mean_absolute_difference_as_percent_of_the_mean_size": 0.6, "mean_absolute_difference_in_changes_between_members_as_percent_of_their_mean_size": 3.2}}}, {"quantity": "C 1s binding energy from the Fermi level, in eV", "methods_and_checks": ["Plane-wave PAW DFT in VASP 6.6.1, as the difference of total energies with and without a core hole, corrected on a surface for the hole's periodic images. Each functional takes the same structure, which r²SCAN+rVV10 in our DFT code relaxed, mostly from a learned potential's proposal. Each element's binding energies are tied to one measured line, so the functionals' agreement on their size shows little, and it's their changes between members that test them. The runs have a frozen core, and on our test molecules r²SCAN's 2p shifts of Al, Si, P and S were on average 6 to 7% larger than all-electron PySCF's, by up to 0.6 eV, and some metals' were off by as large a share or more. A small shift whose initial- and final-state parts nearly cancel can be off by a larger one. A member with unlike atoms of an element gives the sort that its note names. Unless the quantity names an element, that atom can be of another element from one member to the next, as the one that binds comes first. Outside metals each face has its own zero, its vacuum level, so a change of binding energy between faces includes that of their potentials, and spectra wouldn't show it as it stands. Members can differ in their site and coverage, and their own records have the known errors."], "members": [{"member": "bare Ru(0001)", "note": "1s of C in MeOH, bonded to 3 H and O", "r²SCAN": 286.24, "RPBE": 286.16, "PBEsol": 286.01}, {"member": "Ru(0001), with a quarter layer of O in hcp hollows (2×2)", "note": "1s of C in MeOH, bonded to 3 H and O", "r²SCAN": 286.34, "RPBE": 286.31, "PBEsol": 286.16}], "agreement": {"margin": 0.1, "all methods": {"on_each_member's_sign": {"agree": 2, "disagree": 0}, "on_each_pair's_order": {"agree": 0, "disagree": 0, "too_close_to_tell": 1}}, "RPBE against r²SCAN": {"on_each_member's_sign": {"agree": 2, "disagree": 0}, "on_each_pair's_order": {"agree": 0, "disagree": 0, "too_close_to_tell": 1}, "mean_difference": -0.055, "mean_absolute_difference_as_percent_of_the_mean_size": 0.0, "mean_absolute_difference_in_changes_between_members_as_percent_of_their_mean_size": null}, "PBEsol against r²SCAN": {"on_each_member's_sign": {"agree": 2, "disagree": 0}, "on_each_pair's_order": {"agree": 0, "disagree": 0, "too_close_to_tell": 1}, "mean_difference": -0.205, "mean_absolute_difference_as_percent_of_the_mean_size": 0.1, "mean_absolute_difference_in_changes_between_members_as_percent_of_their_mean_size": null}}}, {"quantity": "shift from free MeOH's C bonded to 3 H and O, in eV", "methods_and_checks": ["Plane-wave PAW DFT in VASP 6.6.1, as the difference of total energies with and without a core hole, corrected on a surface for the hole's periodic images. Each functional takes the same structure, which r²SCAN+rVV10 in our DFT code relaxed, mostly from a learned potential's proposal. Each element's binding energies are tied to one measured line, so the functionals' agreement on their size shows little, and it's their changes between members that test them. The runs have a frozen core, and on our test molecules r²SCAN's 2p shifts of Al, Si, P and S were on average 6 to 7% larger than all-electron PySCF's, by up to 0.6 eV, and some metals' were off by as large a share or more. A small shift whose initial- and final-state parts nearly cancel can be off by a larger one. A member with unlike atoms of an element gives the sort that its note names. Unless the quantity names an element, that atom can be of another element from one member to the next, as the one that binds comes first. Outside metals each face has its own zero, its vacuum level, so a change of binding energy between faces includes that of their potentials, and spectra wouldn't show it as it stands. Members can differ in their site and coverage, and their own records have the known errors."], "members": [{"member": "bare Ru(0001)", "note": "1s of C in MeOH, bonded to 3 H and O; counted from free MeOH's C bonded to 3 H and O", "r²SCAN": -1.22, "RPBE": -1.41, "PBEsol": -1.29}, {"member": "Ru(0001), with a quarter layer of O in hcp hollows (2×2)", "note": "1s of C in MeOH, bonded to 3 H and O; counted from free MeOH's C bonded to 3 H and O", "r²SCAN": -0.95, "RPBE": -1.11, "PBEsol": -1.02}], "agreement": {"margin": 0.1, "all methods": {"on_each_member's_sign": {"agree": 2, "disagree": 0}, "on_each_pair's_order": {"agree": 1, "disagree": 0}}, "RPBE against r²SCAN": {"on_each_member's_sign": {"agree": 2, "disagree": 0}, "on_each_pair's_order": {"agree": 1, "disagree": 0}, "mean_difference": -0.175, "mean_absolute_difference_as_percent_of_the_mean_size": 16.1, "mean_absolute_difference_in_changes_between_members_as_percent_of_their_mean_size": 11.1}, "PBEsol against r²SCAN": {"on_each_member's_sign": {"agree": 2, "disagree": 0}, "on_each_pair's_order": {"agree": 1, "disagree": 0}, "mean_difference": -0.07, "mean_absolute_difference_as_percent_of_the_mean_size": 6.5, "mean_absolute_difference_in_changes_between_members_as_percent_of_their_mean_size": 0.0}}}, {"quantity": "shift from the substrate's own line, of a surface atom that the species has changed, in eV", "methods_and_checks": ["Plane-wave PAW DFT in VASP 6.6.1, as the difference of total energies with and without a core hole, corrected on a surface for the hole's periodic images. Each functional takes the same structure, which r²SCAN+rVV10 in our DFT code relaxed, mostly from a learned potential's proposal. Each element's binding energies are tied to one measured line, so the functionals' agreement on their size shows little, and it's their changes between members that test them. The runs have a frozen core, and on our test molecules r²SCAN's 2p shifts of Al, Si, P and S were on average 6 to 7% larger than all-electron PySCF's, by up to 0.6 eV, and some metals' were off by as large a share or more. A small shift whose initial- and final-state parts nearly cancel can be off by a larger one. A member with unlike atoms of an element gives the sort that its note names. Unless the quantity names an element, that atom can be of another element from one member to the next, as the one that binds comes first. Outside metals each face has its own zero, its vacuum level, so a change of binding energy between faces includes that of their potentials, and spectra wouldn't show it as it stands. Members can differ in their site and coverage, and their own records have the known errors."], "members": [{"member": "bare Ru(0001)", "note": "3d5/2 of surface Ru bonded to 9 Ru, and to O of the species", "r²SCAN": -0.16, "RPBE": -0.17, "PBEsol": -0.13}, {"member": "Ru(0001), with a quarter layer of O in hcp hollows (2×2)", "note": "3d5/2 of surface Ru bonded to 9 Ru, and to O of the species", "r²SCAN": -0.29, "RPBE": -0.28, "PBEsol": -0.24}], "agreement": {"margin": 0.1, "all methods": {"on_each_member's_sign": {"agree": 2, "disagree": 0}, "on_each_pair's_order": {"agree": 1, "disagree": 0}}, "RPBE against r²SCAN": {"on_each_member's_sign": {"agree": 2, "disagree": 0}, "on_each_pair's_order": {"agree": 1, "disagree": 0}, "mean_difference": 0.0, "mean_absolute_difference_as_percent_of_the_mean_size": 4.4, "mean_absolute_difference_in_changes_between_members_as_percent_of_their_mean_size": 15.4}, "PBEsol against r²SCAN": {"on_each_member's_sign": {"agree": 2, "disagree": 0}, "on_each_pair's_order": {"agree": 1, "disagree": 0}, "mean_difference": 0.04, "mean_absolute_difference_as_percent_of_the_mean_size": 17.8, "mean_absolute_difference_in_changes_between_members_as_percent_of_their_mean_size": 15.4}}}]}